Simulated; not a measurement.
{"formula": "RuIn3", "space_group": "P4_2/mnm", "property": "an insulator's gap by GW with its levels iterated, and r²SCAN's screening held", "method": {"name": "evGW₀, starting from the crystal as relaxed in r²SCAN", "program": "VASP 6.6.1; our DFT code", "as_run": ["evGW₀, by VASP on top of our DFT code's G₀W₀, on the structure that r²SCAN relaxed in our DFT code, without spin–orbit coupling or phonons. The levels in G are iterated, while the orbitals and the screening stay r²SCAN's."], "by_quantity": ["band gap, least direct gap: evGW₀"], "in_general": "The quasiparticle levels are put back into the Green's function until they reproduce themselves, while the orbitals and the screening stay r²SCAN's. That suits s and p semiconductors, and fails where r²SCAN's bands are poor. Spin–orbit coupling and phonons are left out. On nine simple solids it missed measured gaps, with phonons' effect removed, by 0.1 eV on average and 0.4 at worst. Our DFT code calculates the first step and VASP the further cycles. Our own scripts extrapolate the first step in plane waves and k-points, add the cycles' change, and interpolate onto denser bands."}, "notes": ["evGW₀, by VASP on top of our DFT code's G₀W₀, on the structure that r²SCAN relaxed in our DFT code, without spin–orbit coupling or phonons. The levels in G are iterated, while the orbitals and the screening stay r²SCAN's."], "structure": {"cell": {"a": 7.023, "c": 7.298}, "sites": [["Ru", "4f", 0.1561, 0.1561, 0], ["In", "4c", 0, 0.5, 0], ["In", "8j", 0.3449, 0.3449, 0.2636]], "relaxed_in": "r²SCAN", "starting_structure": "a calculated one from the Materials Project"}, "values": {"band_gap_by_evGW₀_in_eV": 0.54, "least_direct_gap_by_evGW₀_in_eV": 0.91}, "notes_on_the_results": {"notes": ["Band gap by evGW₀: 0.54 eV, indirect, from a point near k = (0.46, 0.42, 0.5) to a point near k = (0, 0, 0.4). The least direct gap is 0.91 eV, at M. Here k is in the reciprocal axes of the conventional cell.", "Between the two edge states r²SCAN gives a gap of 0.38 eV, one step of GW from it gives 0.49 and evGW₀ gives 0.54.", "One step keeps only the share Z of the correction, 0.76 at the top and 0.75 at the bottom, and iterating the levels restores part of the rest.", "Convergence: the first step is our DFT code's, extrapolated in its k-mesh and basis, with a remainder that is fitted to higher cutoffs in small cells. What the cycles add to it is VASP's, on 4 k-points with the screening cut off at 100 eV. The numerical error is about ±0.10 eV, its largest part from the first step's extrapolations.", "Spin–orbit coupling changes r²SCAN's gap by under 0.02 eV, which isn't included."], "on_the_method": {"caveats": ["The numerical error is about ±0.10 eV, its largest part from the first step's extrapolations."], "uncertainty_of_the_calculation": {"band gap": "0.1 eV"}}}, "run_times": {"this_calculation": ["Our DFT code, G₀W₀@r²SCAN quasiparticle energies with their ground state, 3 runs (16 atoms): from 28 s (16 k-points, 927 bands, 100 eV screening cutoff) to 5.6 min (2 k-points, 3,585 bands, 260 eV screening cutoff) on 16 vCPUs (Intel Xeon), summing to 7.5 min.", "Our DFT code, G₀W₀@r²SCAN quasiparticle energies with their ground state, 3 runs (16 atoms, 2 k-points): from 14 s (927 bands, 100 eV screening cutoff) to 62 s (1,890 bands, 165 eV screening cutoff) on 4 vCPUs (AMD EPYC), summing to 1.8 min.", "Our DFT code, r²SCAN single point with band energies, 2 runs (16 atoms, 108 k-points): 10 s (bands at 3 k-points) and 11 s (bands at 4 k-points) on 4 vCPUs (AMD EPYC).", "Our DFT code, r²SCAN+SOC single point with band energies (16 atoms, 48 k-points, with a search for the band edges over many further k-points): 46 s on 16 vCPUs (Intel Xeon)."]}}